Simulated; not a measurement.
{"material": "HfIr₃ on β-Ga₂O₃(100)", "family": "contacts to zinc oxide and gallium oxide", "design": {"semiconductor": "beta-Ga2O3", "face": "(100)", "contact": "HfIr3"}, "name": "HfIr₃ on β-Ga₂O₃(100)", "semiconductor": "beta-Ga2O3", "semiconductor_face": "(100)", "contact": "HfIr3", "contact_structure": "relaxed from COD 1522740", "contact_space_group": "Pm-3m", "spin": "none, so any magnetic order is left out", "terminating_element": null, "segregated_element": null, "method": "Periodic cells of alternating semiconductor and contact, each with two interfaces and its own orientation of the contact, which takes the strain. The learned potential PET-MAD chose each cell's endings and arrangement. The DFT code then relaxed all but the semiconductor's middle in r²SCAN (PAW, 480 eV). A barrier joins r²SCAN's Fermi level to the bulk's HSE06 band edges through the electrostatic potential in that middle. It and the interface energy are means of the cell's two interfaces. The interface energy is against the bulk semiconductor and the strained contact, whose strain energy is the learned potential's, at the chemical potentials given, which are in the middle of any range that is left free, and against the pure element for any added atoms. That with no reservoir has each cell at the potentials that favour it least, of those that the two crystals allow. A relaxation has settled once its forces are under 0.12 eV/Å and the next step promises under 0.03 eV, or once they are under 0.35 eV/Å and two steps have gained under 0.03 eV.", "check_against_measurements": {"summary": "This method failed its comparison with measurements on such contacts. Against published electron barriers of 28 contacts on ZnO and β-Ga₂O₃, it was 0.57 eV off (root mean square), and 0.28 eV too low on average. The difference between two contacts was 0.75 eV off, which is worse than the 0.25 eV of predicting none, as it makes barriers vary with the metal far more than measured ones do. Compounds and interface energies are unchecked. That comparison came before the search was made to favour stoichiometric faces, and a rerun of most of its cases was still worse than predicting none. The calculated gaps of ZnO and β-Ga₂O₃ are only 2.50 and 4.19 eV, against a measured 3.35 (as quoted in Allen's thesis, University of Canterbury, 2008) and 4.88 (as quoted by Mock et al., Physical Review B 96, 245205, 2017), so hole barriers are probably too low. So these values are this method's, and aren't known to be a real contact's.", "properties": {}}, "notes": ["every interface is clean and at 0 K; the search lets the outer 3 to 4 Å of each crystal mix, which for a reactive metal can take up most or all of the contact, as that may be only 11 Å thick", "the search is short and can miss the lowest arrangement, and the barriers have no image lowering or band bending", "the k-mesh is shifted to leave out the zone's centre, so states at a band's very edge aren't sampled; a negative barrier means that the Fermi level lies in the band, and its size is rough", "in choosing the cells, any more or less O than a stoichiometric face has was priced at whichever end of the semiconductor's range of chemical potentials favours it least"], "caution": "Some of these results are doubtful; see the notes after them.", "electron_barrier_eV": 1.03, "hole_barrier_eV": 3.15, "hse06_band_gap_eV": 4.19, "interface_energy_J_per_m2": 0.75, "interface_energy_with_no_reservoir_J_per_m2": 1.71, "values_are": "means over the cells", "cells_without_a_result": 0, "barrier_standard_error_eV": 0.27, "barrier_standard_error_is": "from the 0.27 eV by which such a contact's cells usually scatter", "chemical_potentials_against_the_elements_eV": {"Ga": -2.61, "O": -1.74, "Hf": -1.7, "Ir": -0.57}, "cells": [{"contact_face": "(110)", "contact_strains_percent": [4.2, 2.8], "area_angstrom2": 70.6, "formula": "Ga64Hf17Ir36O96", "electron_barrier_eV": 1.03, "hole_barrier_eV": 3.15, "interface_energy_J_per_m2": 0.75, "rough_electron_barriers_at_the_semiconductors_upper_and_lower_faces_from_the_field_in_its_middle_eV": [0.86, 1.21], "k_mesh": [6, 2, 1], "largest_force_eV_per_angstrom": 0.126, "relaxation_settled": true, "thickest_mixed_layer_angstrom": 2.2, "contact_atoms": 53, "contact_atoms_over_3.6_angstrom_from_the_semiconductors": 28, "structure_from_the_learned_potential": {"lattice_angstrom": [[0.0, 5.808, 0.0], [-12.153, 0.0, 0.0], [-5.413, 1.925, 37.454]], "species": ["Hf", "Hf", "Ir", "Hf", "Ir", "Ir", "Ir", "Ir", "Ir", "Ir", "Ir", "Ir", "Ir", "Hf", "Hf", "Ir", "Hf", "Ga", "Ga", "Ga", "O", "O", "O", "O", "O", "O", "O", "Hf", "O", "Ga", "Ga", "Ga", "Ga", "Ga", "O", "O", "O", "O", "O", "O", "O", "O", "Ga", "Ga", "Ga", "Ga", "Ga", "Ga", "Ga", "Ga", "O", "O", "O", "O", "O", "O", "O", "O", "O", "O", "O", "O", "O", "O", "O", "O", "Ga", "Ga", "Ga", "Ga", "Ga", "Ga", "Ga", "Ga", "O", "O", "O", "O", "O", "O", "O", "O", "Ga", "Ga", "Ga", "Ga", "Ga", "Ga", "Ga", "Ga", "O", "O", "O", "O", "O", "O", "O", "O", "O", "O", "O", "O", "O", "O", "O", "O", "Ga", "Ga", "Ga", "Ga", "Ga", "Ga", "Ga", "Ga", "O", "O", "O", "O", "O", "O", "O", "O", "Ga", "Ga", "Ga", "Ga", "Ga", "Ga", "Ga", "Ga", "O", "O", "O", "O", "O", "O", "O", "O", "O", "O", "O", "O", "O", "O", "O", "O", "Ga", "Ga", "Ga", "Ga", "Ga", "Ga", "Ga", "Ga", "O", "O", "O", "O", "O", "O", "O", "O", "Ga", "Ga", "Ga", "Ga", "Ga", "O", "Hf", "O", "O", "O", "O", "O", "O", "O", "Ga", "Ga", "Ga", "Hf", "Hf", "Hf", "Ir", "Ir", "Ir", "Ir", "Ir", "Ir", "Ir", "Ir", "Hf", "Ir", "Ir", "Hf", "Hf", "Ir", "Ir", "Ir", "Ir", "Ir", "Ir", "Hf", "Hf", "Hf", "Ir", "Ir", "Ir", "Ir", "Ir", "Ir", "Ir", "Ir", "Ir"], "cartesian_positions_angstrom": [[-8.713, 4.136, -16.12], [-0.612, 4.114, -16.068], [-4.677, 1.232, -16.068], [-4.722, 4.148, -16.017], [-0.614, 1.218, -16.008], [-8.701, 1.214, -15.952], [-2.64, 5.72, -14.712], [-10.747, 2.607, -14.688], [-10.771, 5.686, -14.684], [-2.639, 2.604, -14.632], [-6.688, 2.575, -14.595], [-6.706, 5.57, -14.551], [-8.795, 4.091, -13.559], [-4.701, 1.13, -13.34], [-0.594, 1.342, -13.261], [-4.383, 4.057, -13.269], [-8.85, 1.203, -13.069], [-1.647, 4.296, -13.042], [-11.193, 4.162, -12.755], [-6.625, 3.83, -12.369], [-10.333, 1.422, -11.45], [-1.504, 1.357, -11.372], [-4.4, 1.222, -11.314], [-7.795, 1.51, -11.282], [-1.69, 4.281, -11.117], [-4.576, 4.174, -11.053], [-10.556, 4.278, -10.991], [-3.069, 2.768, -10.89], [-7.663, 4.294, -10.904], [-9.137, 2.997, -10.713], [-10.585, 0.129, -10.105], [-1.464, -0.016, -10.066], [-7.592, 0.146, -10.019], [-4.565, 5.685, -10.004], [-12.105, 0.074, -9.086], [-3.005, 0.097, -9.063], [-6.068, 0.098, -9.029], [-9.115, 0.1, -9.008], [-3.055, 2.895, -8.902], [-0.028, 2.869, -8.892], [-9.133, 2.866, -8.874], [-6.072, 2.882, -8.873], [-7.554, 2.941, -7.865], [-10.709, 2.939, -7.87], [-1.465, 2.933, -7.839], [-4.631, 2.924, -7.824], [-12.136, 5.765, -7.062], [-6.089, 5.759, -7.041], [-3.028, -0.035, -7.037], [-9.122, 5.763, -7.036], [-4.537, 4.577, -7.036], [-1.525, 4.576, -7.031], [-7.607, 4.561, -6.997], [-10.631, 4.557, -6.997], [-1.539, 1.339, -6.882], [-7.603, 1.342, -6.874], [-10.636, 1.341, -6.877], [-4.533, 1.334, -6.871], [-3.036, 0.153, -5.045], [-0.007, 0.152, -5.059], [-9.116, 0.157, -5.044], [-6.07, 0.152, -5.056], [-3.038, 2.77, -4.931], [0.0, 2.77, -4.931], [-9.115, 2.77, -4.931], [-6.076, 2.77, -4.931], [-1.519, 1.561, -4.864], [-10.634, 1.561, -4.864], [-7.596, 1.561, -4.864], [-4.557, 1.561, -4.864], [-3.038, 4.38, -4.054], [0.0, 4.38, -4.054], [-9.115, 4.38, -4.054], [-6.076, 4.38, -4.054], [-1.519, 4.423, -3.02], [-10.634, 4.423, -3.02], [-7.596, 4.423, -3.02], [-4.557, 4.423, -3.02], [-1.519, 1.426, -2.931], [-10.634, 1.426, -2.931], [-7.596, 1.426, -2.931], [-4.557, 1.426, -2.931], [0.0, 1.469, -1.897], [-9.115, 1.469, -1.897], [-6.076, 1.469, -1.897], [-3.038, 1.469, -1.897], [-1.519, 4.288, -1.087], [-10.634, 4.288, -1.087], [-7.596, 4.288, -1.087], [-4.557, 4.288, -1.087], [0.0, 3.079, -1.02], [-9.115, 3.079, -1.02], [-6.076, 3.079, -1.02], [-3.038, 3.079, -1.02], [0.0, 5.69, -0.913], [-9.115, 5.69, -0.913], [-6.076, 5.69, -0.913], [-3.038, 5.69, -0.913], [-1.519, 4.504, 0.913], [-10.634, 4.504, 0.913], [-7.596, 4.504, 0.913], [-4.557, 4.504, 0.913], [-1.519, 1.308, 1.02], [-10.634, 1.308, 1.02], [-7.596, 1.308, 1.02], [-4.557, 1.308, 1.02], [0.0, 0.099, 1.087], [-9.115, 0.099, 1.087], [-6.076, 0.099, 1.087], [-3.038, 0.099, 1.087], [-1.519, 2.918, 1.897], [-10.634, 2.918, 1.897], [-7.596, 2.918, 1.897], [-4.557, 2.918, 1.897], [0.0, 2.961, 2.931], [-9.115, 2.961, 2.931], [-6.076, 2.961, 2.931], [-3.038, 2.961, 2.931], [0.0, 5.772, 3.02], [-9.115, 5.772, 3.02], [-6.076, 5.772, 3.02], [-3.038, 5.772, 3.02], [-10.634, 0.006, 4.054], [-7.596, 0.006, 4.054], [-4.557, 0.006, 4.054], [-1.519, 0.006, 4.054], [0.0, 2.826, 4.864], [-9.115, 2.826, 4.864], [-6.076, 2.826, 4.864], [-3.038, 2.826, 4.864], [-10.634, 1.616, 4.931], [-7.596, 1.616, 4.931], [-4.557, 1.616, 4.931], [-1.519, 1.616, 4.931], [-10.627, 4.237, 5.071], [-7.596, 4.236, 5.054], [-4.57, 4.231, 5.054], [-1.512, 4.228, 5.047], [-6.093, 3.047, 6.88], [-3.04, 3.039, 6.875], [-0.01, 3.043, 6.895], [-9.086, 3.059, 6.897], [-3.034, 5.594, 6.981], [-0.008, 5.646, 7.017], [-6.088, 5.631, 7.035], [-9.099, 5.63, 7.045], [-1.5, 4.423, 7.037], [-7.593, 4.434, 7.038], [-4.563, 4.423, 7.039], [-10.651, 4.444, 7.058], [-6.003, 1.468, 7.846], [-9.18, 1.464, 7.846], [-3.11, 1.421, 7.792], [-12.108, 1.451, 7.914], [-10.614, 1.551, 8.901], [-4.544, 1.455, 8.883], [-1.58, 1.476, 8.857], [-7.579, 1.507, 8.926], [-1.49, 4.287, 9.039], [-7.559, 4.329, 9.062], [-10.661, 4.368, 9.061], [-4.579, 4.238, 9.042], [-9.128, 4.38, 10.008], [-3.041, 4.12, 9.994], [-6.04, 4.561, 10.076], [0.004, 4.339, 10.121], [-1.842, 1.117, 10.652], [-0.188, 0.243, 10.901], [-7.596, 1.609, 10.91], [-8.847, 5.846, 11.106], [-3.162, 5.666, 11.074], [-6.022, 0.209, 11.247], [-2.588, 2.779, 11.206], [-9.132, 2.982, 11.257], [-6.222, 3.135, 11.325], [0.11, 3.328, 11.692], [-4.52, 0.285, 12.494], [-11.715, 0.264, 12.684], [-9.181, 5.901, 13.013], [-1.777, 3.182, 13.083], [-10.357, 3.082, 12.998], [-6.013, 3.256, 13.356], [-1.934, 0.262, 13.467], [-8.091, 1.761, 14.469], [-3.981, 4.564, 14.481], [-4.013, 1.772, 14.47], [-12.111, 4.552, 14.667], [-12.149, 1.759, 14.65], [-8.12, 4.448, 14.619], [-10.078, 3.115, 15.859], [-6.044, 0.242, 15.819], [-2.009, 3.156, 15.919], [-6.043, 3.135, 15.996], [-10.07, 0.257, 15.996], [-2.026, 0.253, 16.05], [-4.043, 1.698, 17.282], [-8.039, 1.664, 17.28], [-12.101, 1.693, 17.357], [-4.04, 4.593, 17.29], [-8.044, 4.645, 17.318], [-12.094, 4.58, 17.357], [-6.064, 3.155, 18.707], [-10.054, 3.142, 18.656], [-2.0, 3.143, 18.696], [-6.031, 0.243, 18.646], [-10.09, 0.238, 18.687], [-1.977, 0.237, 18.689], [-4.019, 4.592, 20.033], [-8.073, 4.612, 20.082], [-12.105, 4.573, 20.078], [-4.024, 1.694, 20.033], [-8.062, 1.663, 20.049], [-12.103, 1.723, 20.09]]}, "structure_relaxed_in_r2scan": {"lattice_angstrom": [[0.0, 5.808, 0.0], [-12.153, 0.0, 0.0], [-5.386, 1.926, 37.389]], "species": ["Hf", "Hf", "Ir", "Hf", "Ir", "Ir", "Ir", "Ir", "Ir", "Ir", "Ir", "Ir", "Ir", "Hf", "Hf", "Ir", "Hf", "Ga", "Ga", "Ga", "O", "O", "O", "O", "O", "O", "O", "Hf", "O", "Ga", "Ga", "Ga", "Ga", "Ga", "O", "O", "O", "O", "O", "O", "O", "O", "Ga", "Ga", "Ga", "Ga", "Ga", "Ga", "Ga", "Ga", "O", "O", "O", "O", "O", "O", "O", "O", "O", "O", "O", "O", "O", "O", "O", "O", "Ga", "Ga", "Ga", "Ga", "Ga", "Ga", "Ga", "Ga", "O", "O", "O", "O", "O", "O", "O", "O", "Ga", "Ga", "Ga", "Ga", "Ga", "Ga", "Ga", "Ga", "O", "O", "O", "O", "O", "O", "O", "O", "O", "O", "O", "O", "O", "O", "O", "O", "Ga", "Ga", "Ga", "Ga", "Ga", "Ga", "Ga", "Ga", "O", "O", "O", "O", "O", "O", "O", "O", "Ga", "Ga", "Ga", "Ga", "Ga", "Ga", "Ga", "Ga", "O", "O", "O", "O", "O", "O", "O", "O", "O", "O", "O", "O", "O", "O", "O", "O", "Ga", "Ga", "Ga", "Ga", "Ga", "Ga", "Ga", "Ga", "O", "O", "O", "O", "O", "O", "O", "O", "Ga", "Ga", "Ga", "Ga", "Ga", "O", "Hf", "O", "O", "O", "O", "O", "O", "O", "Ga", "Ga", "Ga", "Hf", "Hf", "Hf", "Ir", "Ir", "Ir", "Ir", "Ir", "Ir", "Ir", "Ir", "Hf", "Ir", "Ir", "Hf", "Hf", "Ir", "Ir", "Ir", "Ir", "Ir", "Ir", "Hf", "Hf", "Hf", "Ir", "Ir", "Ir", "Ir", "Ir", "Ir", "Ir", "Ir", "Ir"], "cartesian_positions_angstrom": [[-8.753, 4.128, -16.105], [-0.678, 4.126, -16.02], [-4.743, 1.228, -16.065], [-4.767, 4.14, -15.983], [-0.67, 1.221, -16.015], [-8.756, 1.214, -15.974], [-2.739, 5.75, -14.697], [-10.788, 2.56, -14.652], [-10.802, 5.733, -14.659], [-2.728, 2.593, -14.621], [-6.747, 2.584, -14.594], [-6.758, 5.593, -14.546], [-8.88, 4.097, -13.576], [-4.787, 1.176, -13.294], [-0.704, 1.325, -13.291], [-4.46, 4.097, -13.288], [-8.781, 1.185, -13.054], [-1.746, 4.294, -13.068], [-11.243, 4.169, -12.779], [-6.716, 3.947, -12.446], [-10.273, 1.445, -11.401], [-1.5, 1.362, -11.366], [-4.405, 1.249, -11.29], [-7.752, 1.439, -11.289], [-1.678, 4.268, -11.143], [-4.489, 4.187, -11.004], [-10.568, 4.288, -11.016], [-3.065, 2.778, -10.826], [-7.654, 4.239, -10.866], [-9.16, 2.985, -10.727], [-10.575, 0.12, -10.108], [-1.456, -0.027, -10.082], [-7.592, 0.095, -10.011], [-4.556, 5.705, -9.99], [-12.103, 0.079, -9.082], [-2.984, 0.109, -9.05], [-6.064, 0.091, -9.01], [-9.114, 0.084, -8.992], [-3.039, 2.894, -8.853], [-0.026, 2.887, -8.881], [-9.132, 2.87, -8.877], [-6.052, 2.88, -8.853], [-7.552, 2.939, -7.882], [-10.698, 2.942, -7.874], [-1.449, 2.941, -7.812], [-4.625, 2.935, -7.797], [-12.127, 5.769, -7.067], [-6.088, 5.76, -7.042], [-3.02, -0.027, -7.036], [-9.116, 5.76, -7.038], [-4.53, 4.587, -7.01], [-1.515, 4.584, -7.006], [-7.603, 4.555, -6.99], [-10.628, 4.556, -6.985], [-1.528, 1.339, -6.866], [-7.601, 1.342, -6.869], [-10.635, 1.343, -6.871], [-4.527, 1.334, -6.856], [-3.033, 0.161, -5.028], [-0.001, 0.16, -5.042], [-9.114, 0.162, -5.03], [-6.072, 0.158, -5.041], [-3.038, 2.77, -4.931], [0.0, 2.77, -4.931], [-9.115, 2.77, -4.931], [-6.076, 2.77, -4.931], [-1.519, 1.561, -4.864], [-10.634, 1.561, -4.864], [-7.596, 1.561, -4.864], [-4.557, 1.561, -4.864], [-3.038, 4.38, -4.054], [0.0, 4.38, -4.054], [-9.115, 4.38, -4.054], [-6.076, 4.38, -4.054], [-1.519, 4.423, -3.02], [-10.634, 4.423, -3.02], [-7.596, 4.423, -3.02], [-4.557, 4.423, -3.02], [-1.519, 1.426, -2.931], [-10.634, 1.426, -2.931], [-7.596, 1.426, -2.931], [-4.557, 1.426, -2.931], [0.0, 1.469, -1.897], [-9.115, 1.469, -1.897], [-6.076, 1.469, -1.897], [-3.038, 1.469, -1.897], [-1.519, 4.288, -1.087], [-10.634, 4.288, -1.087], [-7.596, 4.288, -1.087], [-4.557, 4.288, -1.087], [0.0, 3.079, -1.02], [-9.115, 3.079, -1.02], [-6.076, 3.079, -1.02], [-3.038, 3.079, -1.02], [0.0, 5.69, -0.913], [-9.115, 5.69, -0.913], [-6.076, 5.69, -0.913], [-3.038, 5.69, -0.913], [-1.519, 4.504, 0.913], [-10.634, 4.504, 0.913], [-7.596, 4.504, 0.913], [-4.557, 4.504, 0.913], [-1.519, 1.308, 1.02], [-10.634, 1.308, 1.02], [-7.596, 1.308, 1.02], [-4.557, 1.308, 1.02], [0.0, 0.099, 1.087], [-9.115, 0.099, 1.087], [-6.076, 0.099, 1.087], [-3.038, 0.099, 1.087], [-1.519, 2.918, 1.897], [-10.634, 2.918, 1.897], [-7.596, 2.918, 1.897], [-4.557, 2.918, 1.897], [0.0, 2.961, 2.931], [-9.115, 2.961, 2.931], [-6.076, 2.961, 2.931], [-3.038, 2.961, 2.931], [0.0, 5.772, 3.02], [-9.115, 5.772, 3.02], [-6.076, 5.772, 3.02], [-3.038, 5.772, 3.02], [-10.634, 0.006, 4.054], [-7.596, 0.006, 4.054], [-4.557, 0.006, 4.054], [-1.519, 0.006, 4.054], [0.0, 2.826, 4.864], [-9.115, 2.826, 4.864], [-6.076, 2.826, 4.864], [-3.038, 2.826, 4.864], [-10.634, 1.616, 4.931], [-7.596, 1.616, 4.931], [-4.557, 1.616, 4.931], [-1.519, 1.616, 4.931], [-10.626, 4.23, 5.051], [-7.594, 4.229, 5.036], [-4.568, 4.225, 5.04], [-1.513, 4.222, 5.03], [-6.093, 3.048, 6.869], [-3.037, 3.041, 6.863], [-0.007, 3.044, 6.878], [-9.085, 3.06, 6.884], [-3.032, 5.596, 6.97], [-0.003, 5.651, 6.987], [-6.082, 5.634, 7.011], [-9.093, 5.636, 7.011], [-1.493, 4.426, 7.036], [-7.589, 4.436, 7.036], [-4.559, 4.422, 7.04], [-10.643, 4.448, 7.052], [-6.015, 1.464, 7.847], [-9.175, 1.46, 7.844], [-3.11, 1.422, 7.793], [-12.111, 1.451, 7.902], [-10.618, 1.538, 8.884], [-4.549, 1.455, 8.869], [-1.576, 1.462, 8.843], [-7.585, 1.512, 8.923], [-1.465, 4.291, 9.017], [-7.552, 4.346, 9.042], [-10.643, 4.366, 9.028], [-4.567, 4.238, 9.027], [-9.12, 4.352, 9.999], [-3.019, 4.152, 9.977], [-6.032, 4.532, 10.071], [0.028, 4.367, 10.108], [-1.817, 1.126, 10.651], [-0.171, 0.254, 10.913], [-7.604, 1.574, 10.915], [-8.892, 5.827, 11.097], [-3.156, 5.687, 11.042], [-6.033, 0.178, 11.248], [-2.539, 2.797, 11.165], [-9.132, 2.947, 11.223], [-6.225, 3.1, 11.294], [0.18, 3.363, 11.662], [-4.526, 0.248, 12.518], [-11.735, 0.27, 12.718], [-9.093, 5.861, 13.008], [-1.861, 3.191, 13.072], [-10.347, 3.072, 12.983], [-6.01, 3.222, 13.319], [-1.983, 0.266, 13.441], [-8.093, 1.759, 14.422], [-3.979, 4.519, 14.461], [-4.004, 1.792, 14.442], [-12.18, 4.523, 14.62], [-12.22, 1.8, 14.604], [-8.121, 4.379, 14.601], [-10.126, 3.105, 15.841], [-6.075, 0.236, 15.773], [-2.029, 3.152, 15.961], [-6.048, 3.134, 15.959], [-10.097, 0.239, 15.933], [-2.052, 0.233, 15.996], [-4.064, 1.672, 17.256], [-8.074, 1.654, 17.25], [-12.128, 1.67, 17.306], [-4.072, 4.614, 17.266], [-8.071, 4.65, 17.264], [-12.125, 4.602, 17.308], [-6.081, 3.147, 18.657], [-10.083, 3.141, 18.601], [-2.03, 3.143, 18.674], [-6.083, 0.243, 18.614], [-10.106, 0.238, 18.646], [-2.011, 0.24, 18.64], [-4.067, 4.63, 20.004], [-8.084, 4.629, 20.021], [-12.124, 4.593, 20.024], [-4.066, 1.656, 20.002], [-8.083, 1.66, 19.997], [-12.117, 1.708, 20.033]]}}], "notes_on_the_results": {"notes": ["in cell 1 one or more of the contact's atoms have at least four O neighbours, as in their oxide, which the mixed layer's thickness can miss; the barrier is that of this reacted interface", "in its cell the two crystals have mixed, so the interface isn't abrupt: the barrier there is that of the mixed layer found, and not of the contact's own crystal and face, and the interface energy includes the heat of that reaction, as far as this thin cell and short search let it go", "the search could add or remove atoms at the chemical potentials given, as if from a reservoir, and the interface energy includes what that gained; had the two crystals been their only source, with pure elements left over, the same cells would give 1.71 J/m², or less if those elements reacted in turn", "the valence edge is the highest level on the k-mesh, without spin–orbit coupling, so the gap and the hole barrier may be a little over this method's converged values"]}, "run_times": ["structure search with the learned potential PET-MAD, 3 runs (145 to 236 atoms): 904 to 1,341 s each on 16 vCPUs (AMD EPYC, Intel Xeon).", "r²SCAN relaxation (213 atoms): 490 s on 16 vCPUs (AMD EPYC).", "r²SCAN single point (213 atoms): 1,094 s on 16 vCPUs (AMD EPYC)."]}